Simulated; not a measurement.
{"formula": "CdSnP2", "space_group": "I-42d", "property": "sound speeds, the Debye temperature, and rough estimates of the thermal conductivity", "method": {"name": "Christoffel's equation for sound, starting from the crystal as relaxed in vdW-DF2", "program": "VASP 6.6.1", "run_in": "vdW-DF2", "by_quantity": ["Debye temperature, longitudinal speed of sound, transverse speed of sound: vdW-DF2, from the elastic constants"], "in_general": "The elastic constants, from strained cells in the ground state's own method, give the speeds and the Debye temperature. Cahill's model gives the conductivity of a glass, and Slack's formula a rough one for the crystal, with no scattering calculated and the anharmonicity guessed from Poisson's ratio. In our test on 51 measured crystals, with r²SCAN's elastic constants, Slack's was typically off by a factor of 2.6, either way. The ground state's own program gives the stresses. Our own scripts fit the elastic constants to them, and apply the published formulas."}, "values": {"longitudinal_sound_speed_of_a_polycrystal_in_km/s": 4.27, "shear_sound_speed_of_a_polycrystal_in_km/s": 2.4, "Debye_mean_of_the_sound_speeds_in_km/s": 2.65, "highest_sound_speed_in_any_direction_in_km/s": 4.56, "lowest_sound_speed_in_any_direction_in_km/s": 1.93, "acoustic_impedance_of_a_polycrystal_in_MRayl": 18.3, "Debye_temperature_from_the_elastic_constants_in_K": 259, "least_lattice_thermal_conductivity_at_300_K_by_Cahill's_model_in_W/(m_K)": 0.52, "lattice_thermal_conductivity_at_300_K_by_Slack's_formula_in_W/(m_K)": 4.0}, "structure": {"cell": {"a": 6.146, "c": 12.024}, "sites": [["Cd", "4a", 0, 0, 0], ["Sn", "4b", 0, 0, 0.5], ["P", "8d", 0.2573, 0.25, 0.125]], "relaxed_in": "vdW-DF2", "starting_structure": "a calculated one from the Materials Project"}, "notes_on_the_results": {"notes": ["Sound, from the elastic constants by VASP's vdW-DF2: in a polycrystal 4.27 km/s lengthwise and 2.40 in shear, from a bulk modulus of 45.2 GPa, a shear modulus of 24.8 GPa and a density of 4.29 g/cm³. Its acoustic impedance is 18.3 MRayl.", "The three waves' speeds in km/s are 3.97, 2.79 and 2.73 along a; 3.92, 2.79 and 2.79 along c. Over all directions they range from 1.93 to 4.56.", "Debye temperature: 259 K, from a mean speed of 2.65 km/s, which is over the single crystal's directions and weights the slowest waves most.", "Cahill's model gives 0.52 W/(m K) at 300 K for the conductivity that its lattice would have as a glass, which is roughly the least that it could have.", "Slack's formula gives 4 W/(m K) at 300 K, for 8 atoms in the primitive cell and a Grüneisen parameter of 1.59, which is only guessed from Poisson's ratio, 0.27. No scattering of phonons was calculated."]}, "run_times": {"this_calculation": ["The learned potential PET-OMat, finite-difference Hessian to precondition DFT's relaxation, 4 runs (8 atoms): 11 to 13 s each on 4 vCPUs (AMD EPYC), summing to 47 s.", "VASP, vdW-DF2 relaxation in a fixed cell for the elastic constants, 4 runs (8 atoms, 11×11×11 k-mesh, 3 steps): 6.7 to 19 min each on 16 vCPUs, summing to 50 min.", "Together these used 13 vCPU-hours."]}}